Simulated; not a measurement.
{"formula": "SrLa2Cu2O6", "space_group": "I4/mmm", "property": "band gap and magnetic moments under pressure", "method": {"name": "r²SCAN, from cells of slightly less and more volume with the shape and atoms relaxed, at 0 K", "program": "dft", "known_error": "In our tests of r²SCAN on nine mostly stiff crystals without moments, the gap's dE/d ln V was on average 1.0 eV from the measured one and its dE/dP 7 meV per GPa, though a soft crystal's error per GPa can be many times that, and those tests say nothing of a magnet's slopes."}, "notes": ["The remaining notes are on the crystal's structure and ground state.", "r²SCAN can choose the wrong magnetic order, or give one to a crystal that really has none."], "caution": "Some of these results are doubtful; see the notes after them.", "values": {"gap_slope_with_pressure_meV_per_GPa": 0.6, "gap_slope_with_log_volume_eV": -0.09, "least_direct_gap_slope_with_log_volume_eV": -1.18, "log_moment_slope_with_log_volume": 0.34, "hydrostatic_bulk_modulus_GPa": 141}, "structure": {"cell": {"a": 3.845, "c": 19.876}, "sites": [["Sr", "2a", 0, 0, 0], ["La", "4e", 0, 0, 0.177], ["Cu", "4e", 0, 0, 0.4111], ["O", "4e", 0, 0, 0.2939], ["O", "8g", 0, 0.5, 0.0884]], "relaxed_in": "r²SCAN", "starting_structure": "a calculated one from the Materials Project"}, "ground_state": {"method": "r²SCAN", "program": "dft", "energy_above_hull_meV_per_atom": 8, "band_gap_eV": 0.62, "magnetic_order": "antiferromagnetic"}, "notes_on_the_results": {"notes": ["With 2% less and more volume (steps of 0.02 in ln V), and the shape and atoms relaxed, in the same magnetic order, the pressure changes by +2.94 and −2.69 GPa, which is a bulk modulus of 141 GPa. Each 1% of volume changes a by 0.31% and c by 0.38%.", "The r²SCAN gap changes by +1 meV when squeezed and by −3 meV when stretched, so dE/d ln V is −0.09 eV and dE/dP is 0.6 meV per GPa. The two sides differ, so that slope is rough.", "The least direct gap changes by +23 meV when squeezed and by −24 meV when stretched, so its dE/d ln V is −1.18 eV and its dE/dP is 8.4 meV per GPa.", "The integral of the spin density's size, which is 0.13 μB per atom, changes by −0.70% when squeezed and by +0.64% when stretched, so d ln m/d ln V is 0.34.", "A slope of under 1 eV in the volume is within the method's error, so even its sign is unsure.", "The remaining notes are on the crystal's structure and ground state.", "Without a U, the gap in r²SCAN of a compound with moments on an open d shell can be several times too narrow."]}, "run_times": {"this_property": ["r²SCAN relaxation in a fixed cell, 4 runs (22 atoms, 128 k-points, spin-polarised): from 14 s (3 steps) to 2.6 min (5 steps) on 16 vCPUs (AMD EPYC), summing to 4.0 min.", "r²SCAN relaxation in a fixed cell, 2 runs (22 atoms, 128 k-points, spin-polarised): 24 s (2 steps) and 28 s (4 steps) on 16 vCPUs (AMD EPYC).", "r²SCAN single point with band energies, 3 runs (22 atoms, 128 k-points, bands at 29 k-points, spin-polarised): 20 to 24 s each on 16 vCPUs (AMD EPYC), summing to 65 s.", "Together these used 96 vCPU-minutes."]}}